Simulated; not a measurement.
{"formula": "MoSe2", "space_group": "P-6m2", "property": "effective masses", "method": {"name": "r²SCAN+rVV10 without spin–orbit coupling or phonons, as the bare bands' conductivity masses, averaged over each edge's carriers at 300 K", "program": "The DFT code and BoltzTraP2 26.3.1", "known_error": "In our tests against HSE06 with spin–orbit coupling, r²SCAN's mean masses were 8% off for the electrons of 12 semiconductors and 13% off for the holes of nine, which were mostly too light."}, "notes": ["A carrier's mass is the harmonic mean over directions.", "The distance to the next band is the least at one k-point, among the states within 0.1 eV of the edge.", "Coordinates of k are in the reciprocal axes of the conventional cell.", "The remaining notes are on the crystal's structure and ground state.", "The gap in r²SCAN+rVV10 is typically 20 to 30% too narrow, by our tests."], "caution": "The crystal's structure or ground state is in some doubt; see the notes after the results.", "structure": {"cell": {"a": 3.302, "c": 7.165}, "sites": [["Mo", "1a", 0, 0, 0], ["Se", "2h", "1/3", "2/3", 0.2314]], "relaxed_in": "r²SCAN+rVV10", "starting_structure": "a calculated one from the Alexandria database"}, "values": {"electron_mass_mₑ": 0.75, "electron_masses_by_direction_mₑ": {"in the ab plane": 0.76, "along c": 0.75}, "electron_density_of_states_mass_mₑ": 2.5, "effective_density_of_conduction_states_at_300_K_per_cm3": 1e+20, "conduction_bottom_at": "near k = (0.18, 0.18, 0)", "distance_to_the_next_conduction_band_eV": 0.66, "hole_mass_mₑ": 1.2, "hole_masses_by_direction_mₑ": {"in the ab plane": 1.5, "along c": 0.89}, "hole_density_of_states_mass_mₑ": 1.3, "effective_density_of_valence_states_at_300_K_per_cm3": 3.7e+19, "valence_top_at": "A", "distance_to_the_next_valence_band_eV": 1.27}, "measured": ["Measured on MoSe2 (1H monolayer, P63/mmc): electron mass 0.8 m_e (monolayer, temperature dependence of Shubnikov-de Haas oscillation amplitude).", "Measured on MoSe2 (P63/mmc): electron mass 0.8 m_e (monolayer).", "Measured on MoSe2 (P63/mmc): hole mass 0.6 m_e (monolayer, 80 K, micro-ARPES).", "Measured on MoSe2 (phase not stated): hole mass 0.75 m_e (monolayer, spin-resolved, heavier of two spin-split valence bands)."], "ground_state": {"method": "r²SCAN+rVV10", "program": "dft", "energy_above_hull_meV_per_atom": 26, "magnetic_order": "none"}, "notes_on_the_results": {"notes": ["The remaining notes are on the crystal's structure and ground state.", "The crystal lies 26 meV per atom above another structure of this formula, one from the Materials Project in space group R3m.", "Another structure of this formula, one from the Materials Project in space group P6_3/mmc, lies 20 meV per atom below the crystal."]}, "run_times": {"this_property": ["r²SCAN+rVV10 single point with band energies, 5 runs (3 atoms, 196 k-points): from 8 s (bands at 320 k-points) to 10 s (bands at 236 k-points) on 4 vCPUs (AMD EPYC), summing to 46 s.", "BoltzTraP2, band interpolation and Boltzmann transport (3 atoms, 2 bands, 526 irreducible k-points): 10 s on 4 vCPUs (AMD EPYC).", "Together these used 3.7 vCPU-minutes."]}}